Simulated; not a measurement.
{"molecule": "ZrCl2(OMe)2", "what": "The cross section and rate for the ionisation of dichlorodimethoxozirconium by electrons, with its polarisability, in the gas", "formula": "C2H6Cl2O2Zr", "ligands": {"OMe": "methoxo"}, "about": "Each species is calculated as one molecule in vacuum, in its lowest form found. Molecules are chosen to fill series, and some have never been made.", "series": ["The ions of MCl2(OMe)2, in the gas", "The ions of ZrCl2X2, in the gas", "The ions of ZrClₙ(OMe)2, in the gas", "The ions of ZrCl₄₋ₙ(OMe)ₙ, in the gas", "The ions of ZrCl2(OMe)ₙ, in the gas"], "method": {"structure": "The lowest form found of the neutral, a singlet, from starts that the learned potential OrbMol-v2 proposed. It was relaxed in ωB97X-D3(BJ), in PySCF.", "cross_section": "The binary-encounter-Bethe (BEB) model of Kim and Rudd (Phys. Rev. A 50, 3954), a formula with no fitted constant, on the binding and kinetic energies of Hartree–Fock orbitals from PySCF 2.15.1. Those are in def2-TZVP. The level with the largest share (66%) of the orbital that ωB97X-D3(BJ)'s ion lacks is moved to ωB97M-V's vertical ionisation energy, as is any that lies above that, and the others keep Hartree–Fock's energies, which are often too deep. The rates depend strongly on those levels, so they're rougher than the peak. It's the total over all the ions that a collision gives, but leaves out excitation followed by autoionisation. Orbitals of like energies are listed together. Atoms beyond Ne have that basis uncontracted, and SBKJC core potentials, after Huo and Kim (Chem. Phys. Lett. 319, 576). Ionisation from those cores is left out.", "on_G₀W₀'s_levels": "The same sum, on ωB97X-D3(BJ)'s orbitals in that basis, with their binding energies from PySCF's G₀W₀ (density-fitted, by analytic continuation), and with no level moved. Each estimates a band of the photoelectron spectrum, without spin–orbit coupling, though beyond about 20 eV a real band often breaks up into satellites. Levels that DFT puts deeper than 40 eV only keep DFT's energies, and are marked so. A level's make-up is Löwdin's, in the free atoms' orbitals.", "dipole_and_polarisability": "ωB97M-V without its VV10 term, in PySCF, with all electrons in x2c-TZVPPall and diffuse functions. The polarisability is the electronic part alone, from the dipole in small static fields."}, "checks_against_measurements": ["On 1 measured peak cross section of a transition metal's compound, BEB on Hartree–Fock's levels is off by 0.30 Å² (2.0%), but that is too few to judge. BEB on G₀W₀'s levels is off by 9.7%.", "The rates, and the cross sections away from the peak, aren't checked.", "On 23 measured first photoelectron bands of transition metals' compounds (mostly closed shells), G₀W₀ is off by a mean of 0.25 eV (2.6%) and at most 0.7 eV, which passes the limit of 5% that was set beforehand. Their deeper levels aren't checked.", "On 16 measured polarisabilities (of hydrides, halides, three metallocenes and OsO4), ωB97M-V is off by a mean of 0.31 Å³ (3.6%), which passes the limit of 6% that was set beforehand, as do its trends. It had no case like this one, so this counts as unchecked."], "vertical_ionisation_energy_eV": {"ωB97M-V": 10.78, "PBE0-D3(BJ)": 10.23, "r²SCAN-D4": 9.83, "B2GP-PLYP-D3(BJ)": 10.72, "CCSD(T)": 10.88}, "Hartree–Fock_orbitals_[binding_eV,kinetic_eV,electrons]": [[12.1, 27.4, 2], [12.1, 32.2, 2], [12.3, 35.7, 2, "moved to the ionisation energy"], [12.7, 27.3, 2], [12.8, 40.1, 4], [13.3, 38.5, 4], [13.6, 29.7, 2], [13.7, 26.5, 2], [17.3, 41.3, 4], [17.4, 35.5, 4], [17.7, 47.0, 4], [25.2, 44.4, 4], [28.6, 15.9, 4], [35.9, 70.5, 4], [43.2, 41.1, 4], [43.8, 42.3, 2], [70.4, 27.8, 2], [307.3, 436.0, 4], [559.7, 794.4, 4]], "BEB_cross_section_Å²": {"12 eV": 0.126, "15 eV": 1.8, "20 eV": 5.61, "30 eV": 11.4, "50 eV": 16.4, "70 eV": 17.8, "100 eV": 17.6, "200 eV": 14.3, "500 eV": 8.54, "1000 eV": 5.21}, "its_peak": {"eV": 80, "Å²": 17.9}, "BEB_rate_coefficient_for_Maxwellian_electrons_m³_per_s": {"kT = 2 eV": {"value": 2.3e-16, "with_the_methods'_highest_and_lowest_ionisation_energies": [2.3e-16, 2.9e-16]}, "kT = 3 eV": {"value": 2.5e-15, "with_the_methods'_highest_and_lowest_ionisation_energies": [2.4e-15, 2.8e-15]}, "kT = 5 eV": {"value": 1.9e-14, "with_the_methods'_highest_and_lowest_ionisation_energies": [1.9e-14, 2e-14]}, "kT = 10 eV": {"value": 1.1e-13, "with_the_methods'_highest_and_lowest_ionisation_energies": [1.1e-13, 1.2e-13]}}, "on_G₀W₀'s_levels": {"G₀W₀_levels_[binding_eV,kinetic_eV,electrons,make-up]": [[11.1, 36.8, 4, "61% Cl 3p, 29% O 2p"], [11.1, 49.0, 2, "55% O 2p, 26% Cl 3p"], [11.6, 36.2, 4, "52% Cl 3p, 30% O 2p"], [11.8, 29.6, 2, "69% Cl 3p"], [12.2, 34.9, 4, "37% Cl 3p, 26% O 2p"], [12.5, 29.3, 2, "68% Cl 3p"], [12.7, 25.7, 2, "80% Cl 3p"], [15.9, 36.1, 8, "44% C 2p, 29% O 2p"], [16.1, 50.2, 4, "48% O 2p, 26% C 2p"], [22.5, 46.5, 4, "36% C 2s, 31% H 1s"], [23.9, 15.9, 4, "90% Cl 3s"], [30.6, 71.3, 4, "62% O 2s"], [38.1, 40.8, 6, "93% Zr 4p"], [61.8, 27.8, 2, "97% Zr 4s", "DFT's"], [281.3, 435.6, 4, "99% C 1s", "DFT's"], [523.4, 793.8, 4, "100% O 1s", "DFT's"]], "BEB_cross_section_Å²": {"12 eV": 0.33, "15 eV": 2.81, "20 eV": 7.38, "30 eV": 13.8, "50 eV": 19.3, "70 eV": 20.6, "100 eV": 20.2, "200 eV": 16.2, "500 eV": 9.55, "1000 eV": 5.8}, "its_peak": {"eV": 76, "Å²": 20.6}, "BEB_rate_coefficient_for_Maxwellian_electrons_m³_per_s": {"kT = 2 eV": 3.7e-16, "kT = 3 eV": 3.6e-15, "kT = 5 eV": 2.5e-14, "kT = 10 eV": 1.4e-13}, "agreement": "Its first level, at 11.06 eV, is 3% above ωB97M-V's vertical ionisation energy. Its peak is 15% above that on Hartree–Fock's levels, and its rate at kT = 3 eV is 45% above theirs."}, "in_ωB97M-V": {"dipole_moment_D": 4.17, "mean_polarisability_Å³": 15.7}, "atoms_in_ωB97X-D3(BJ)_Å": "Zr 0.000 0.000 0.000; Cl 2.325 -0.417 -0.130; Cl -0.445 2.289 0.396; C -1.347 -1.820 2.388; O -0.725 -1.019 1.417; H -1.875 -1.184 3.117; H -2.074 -2.500 1.915; H -0.591 -2.419 2.920; C -1.458 -0.952 -2.792; O -0.808 -0.505 -1.632; H -2.175 -1.753 -2.545; H -0.719 -1.345 -3.510; H -2.003 -0.118 -3.263", "run_times": ["ωB97X-D3(BJ) relaxations of a neutral species, with its vibrations, and its single points in four functionals and with spin–orbit coupling, and its ions at that structure, its Hartree–Fock orbitals and its dipole in small fields, in PySCF (13 atoms): 704 s on 8 vCPUs (AMD EPYC).", "ωB97X-D3(BJ) single points of a neutral and its cation, with the neutral's Hartree–Fock orbitals and G0W0 levels, in PySCF (13 atoms): 137 s on 8 vCPUs (Intel Xeon)."]}